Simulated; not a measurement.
{"formula": "Ta2VC2", "space_group": "R-3m", "property": "electric field gradients and quadrupole couplings", "method": {"name": "r²SCAN", "program": "dft", "known_error": "In our tests on 74 crystals, 83 quadrupole couplings of various elements lay typically 10% from the measured ones, and within 25% four times in five, though small ones can be far off."}, "notes": ["The gradients are for atoms at rest. Vzz is the tensor's principal value of largest size. A coupling is the size of eQVzz/h, for the isotope's tabulated quadrupole moment Q (Stone, IAEA, INDC(NDS)-0833, 2021).", "Spin–orbit coupling is left out, which can move the gradients at and beside Ta. In our tests it moved some heavy elements' by next to nothing, and Bi's in Bi₂Se₃ by over half."], "caution": "Some of these results are doubtful; see the notes after them.", "values": {"sites": {"Ta": {"Vzz_1e21_V_per_m2": -0.31, "asymmetry": 0.0, "isotope": "181Ta", "quadrupole_coupling_size_MHz": 23.9, "highest_NQR_line_MHz": 5.11}, "V": {"Vzz_1e21_V_per_m2": -1.43, "asymmetry": 0.0, "Vzz_axis": "along c", "isotope": "51V", "quadrupole_coupling_size_MHz": 1.8, "highest_NQR_line_MHz": 0.385}, "C": {"Vzz_1e21_V_per_m2": 0.23, "asymmetry": 0.0}}}, "structure": {"cell": {"a": 3.084, "c": 21.634}, "sites": [["Ta", "6c", 0, 0, 0.2234], ["V", "3a", 0, 0, 0], ["C", "6c", 0, 0, 0.3885]], "relaxed_in": "r²SCAN", "starting_structure": "a calculated one from the Materials Project"}, "ground_state": {"method": "r²SCAN", "program": "dft", "energy_above_hull_meV_per_atom": 66, "magnetic_order": "none"}, "notes_on_the_results": {"notes": ["By Löwdin's projections, V's d orbitals hold 3.78 electrons, and dxy + dx²−y² − (dxz + dyz)/2 − dz² is −0.06, with z along the axis of Vzz. These counts move charge from anions to cations, so they compare only between sites with like neighbours, and to about 0.03 electron. A positive imbalance makes Vzz more positive, but uneven p orbitals, which aren't counted, often outweigh it.", "At Ta and C, a coarser mesh of k-points may change the gradient by up to a quarter, or by 0.04 × 10²¹ V/m² where it is small."]}, "run_times": {"this_property": ["r²SCAN single point with electric field gradients (5 atoms, 8,192 k-points): 9 s on 16 vCPUs (AMD EPYC).", "r²SCAN single point with electric field gradients (5 atoms, 3,267 k-points): 14 s on 4 vCPUs (AMD EPYC).", "r²SCAN single point (5 atoms, 2,000 k-points): 11 s on 4 vCPUs (AMD EPYC).", "Together these used 4.1 vCPU-minutes."]}}